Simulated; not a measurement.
{"formula": "LaNiAl3", "space_group": "Pnma", "property": "orbital make-up of the electronic states", "method": {"name": "r²SCAN, with Löwdin's projections of the states", "program": "our DFT code", "known_error": "In our tests on 61 crystals, our DFT code and VASP agreed within 0.05 eV on a centre and 1 point on a share nine times in ten, but another choice of orbitals often changes a share by 10 to 60% of itself, and typically moves a centre by 0.1 eV, or by 0.3 for an early metal's d and 0.7 for a metal's p."}, "notes": ["Our DFT code projects the states on free atoms' orbitals, made orthogonal by Löwdin's method, and our own script averages over energy, so counts and shares are approximate.", "A shell's centre is the mean energy of the middle 80% of its filled states, over all its element's atoms, and its marks are the means around their 10% and 90% points. Its count includes its share of the bonds, so a formally empty shell has one too.", "Energies are from the Fermi level, and states are counted down to −12 eV, or −17 for La 5d and Al 3p. A shell may have gaps between its marks, so its centre is a mean and needn't be a level. Weight in a distant band can pull a mark far out, and the centre too.", "Densities of states are of both spins, and are converged to about 5%, except beside narrow peaks and in dips. Those at the Fermi level are averaged over about 0.1 eV, so beside a steep edge they take in its tail.", "The rest of the states lies in shells that aren't named, such as most elements' outer s, or in no orbital, as between the atoms. Most metals' empty p shells aren't projected on, so their neighbours' counts and shares take in part of that weight.", "The d shell of La is wide enough to take in part of the neighbours' states, so its weight in the filled states and at the Fermi level can be too high.", "The f shell of La is empty in the free atom, so its count is mixed in from other states, and its weight in the filled states and at the Fermi level depends much on the projection."], "values": {"filled_shells": {"La 5d": {"electrons_per_atom": 2.4, "centre_eV": -1.99, "lower_mark_eV": -5.7, "upper_mark_eV": -0.2}, "La 4f": {"electrons_per_atom": 0.2, "centre_eV": -1.42, "lower_mark_eV": -4.1, "upper_mark_eV": -0.2}, "Ni 3d": {"electrons_per_atom": 8.9, "centre_eV": -2.25, "lower_mark_eV": -3.3, "upper_mark_eV": -1.1}, "Al 3p": {"electrons_per_atom": 2.2, "centre_eV": -3.03, "lower_mark_eV": -7.2, "upper_mark_eV": -0.6}}, "states_at_the_fermi_level_per_eV_per_atom": 0.5, "mean_states_per_eV_per_atom_in_ranges_from_the_fermi_level": {"−1.5 to 0 eV": 0.67, "−0.3 to 0 eV": 0.65, "0 to 0.3 eV": 0.38, "0 to 1.5 eV": 0.38}, "shares_at_the_fermi_level_percent": {"La 5d": 36, "Al 3p": 35, "Ni 3d": 16, "La 4f": 3, "the rest": 10}, "states_at_the_fermi_level_per_eV_per_atom_of_its_element": {"La 5d": 0.9, "La 4f": 0.077, "Ni 3d": 0.4, "Al 3p": 0.29}}, "structure": {"cell": {"a": 8.264, "b": 4.14, "c": 10.938}, "sites": [["La", "4c", 0.1799, 0.25, 0.0093], ["Ni", "4c", 0.1025, 0.25, 0.3561], ["Al", "4c", 0.0526, 0.25, 0.5816], ["Al", "4c", 0.3609, 0.25, 0.7274], ["Al", "4c", 0.3782, 0.25, 0.2766]], "relaxed_in": "r²SCAN", "starting_structure": "a calculated one from the Alexandria database"}, "ground_state": {"method": "r²SCAN", "program": "our DFT code", "energy_above_hull_meV_per_atom": 37, "magnetic_order": "none"}, "notes_on_the_results": {"notes": ["Within 1.5 eV of the Fermi level the density of states, per eV and atom and averaged over about 0.1 eV, is highest (0.88) at −1.30 eV. Within 1.5 eV of the Fermi level it is lowest (0.25) at +0.90 eV."]}, "run_times": {"this_property": ["Our DFT code, r²SCAN single point with density of states (20 atoms, 180 k-points, 768-point k-mesh for the density of states): 56 s on 16 vCPUs (AMD EPYC)."]}}